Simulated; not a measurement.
{"formula": "Ca5Bi3O12", "space_group": "P-62m", "property": "electric field gradients and quadrupole couplings", "method": {"name": "r²SCAN", "program": "dft", "known_error": "In our tests on 74 crystals, 83 quadrupole couplings of various elements lay typically 10% from the measured ones, and within 25% four times in five, though small ones can be far off."}, "notes": ["The gradients are for atoms at rest. Vzz is the tensor's principal value of largest size. A coupling is the size of eQVzz/h, for the isotope's tabulated quadrupole moment Q (Stone, IAEA, INDC(NDS)-0833, 2021, and for Bi arXiv:2503.19488). A site's number counts its element's sites in the structure's order. The gradients are calculated with harder PAW data than usual, which can change the gradients at elements other than Bi by about a tenth.", "Spin–orbit coupling is left out, which can move the gradients at and beside Bi. In our tests it moved some heavy elements' by next to nothing, and Bi's in Bi₂Se₃ by over half."], "caution": "Some of these results are doubtful; see the notes after them.", "values": {"sites": {"Ca1": {"Vzz_1e21_V_per_m2": -1.59, "asymmetry": 0.0, "isotope": "43Ca", "quadrupole_coupling_size_MHz": 1.57, "highest_NQR_line_MHz": 0.337}, "Ca2": {"Vzz_1e21_V_per_m2": 3.26, "asymmetry": 0.17, "isotope": "43Ca", "quadrupole_coupling_size_MHz": 3.22, "highest_NQR_line_MHz": 0.688}, "Bi": {"Vzz_1e21_V_per_m2": 30.2, "asymmetry": 0.88, "Vzz_axis": "at right angles to c", "isotope": "209Bi", "quadrupole_coupling_size_MHz": 308, "highest_NQR_line_MHz": 48.0}, "O1": {"Vzz_1e21_V_per_m2": 10.0, "asymmetry": 0.37, "isotope": "17O", "quadrupole_coupling_size_MHz": 6.2, "highest_NQR_line_MHz": 1.81}, "O2": {"Vzz_1e21_V_per_m2": 9.47, "asymmetry": 0.47, "isotope": "17O", "quadrupole_coupling_size_MHz": 5.86, "highest_NQR_line_MHz": 1.69}, "O3": {"Vzz_1e21_V_per_m2": 9.05, "asymmetry": 0.18, "isotope": "17O", "quadrupole_coupling_size_MHz": 5.6, "highest_NQR_line_MHz": 1.67}}}, "structure": {"cell": {"a": 9.691, "c": 3.401}, "sites": [["Ca", "2c", "1/3", "2/3", 0], ["Ca", "3f", 0.2857, 0, 0], ["Bi", "3g", 0.6618, 0, 0.5], ["O", "3f", 0.5239, 0, 0], ["O", "3f", 0.807, 0, 0], ["O", "6k", 0.1989, 0.4489, 0.5]], "relaxed_in": "r²SCAN", "starting_structure": "a guess, made by putting other elements into another crystal's structure, and relaxing or resizing it with learned potentials"}, "ground_state": {"method": "r²SCAN", "program": "dft", "energy_above_hull_meV_per_atom": 7, "magnetic_order": "none"}, "notes_on_the_results": {"notes": ["By Löwdin's projections, Bi's p orbital along the axis of Vzz holds 0.54 electrons, and the two across it 0.58 each on average. These counts move charge from anions to cations, so they compare only between sites with like neighbours, and to about 0.03 electron. In our tests an imbalance of under 0.2 electron followed the gradient poorly.", "At Ca1, Ca2, O1, O2 and O3, a coarser mesh of k-points may change the gradient by up to a quarter, or by 0.04 × 10²¹ V/m² where it is small.", "Where the asymmetry is near 1, Vzz's sign and axis say little.", "The remaining notes are on the crystal's structure and ground state.", "By the formula's charges, its Bi has a partly filled s shell, so in the real crystal those ions may split into two valences and open a gap. In our tests BaBiO₃, SrBiO₃ and BiO₂ were metals with one Bi site, but had gaps in lower forms with two."]}, "run_times": {"this_property": ["r²SCAN single point with electric field gradients (20 atoms, 931 k-points, 800 eV cutoff): 33 s on 16 vCPUs (AMD EPYC).", "r²SCAN single point with electric field gradients (20 atoms, 375 k-points, 800 eV cutoff): 76 s on 4 vCPUs (AMD EPYC).", "r²SCAN single point (20 atoms, 375 k-points): 41 s on 4 vCPUs (AMD EPYC).", "Together these used 17 vCPU-minutes."]}}